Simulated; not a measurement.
{"formula": "La2Pd4GeP3", "space_group": "P4mm", "property": "electric field gradients and quadrupole couplings", "method": {"name": "r²SCAN", "program": "dft", "known_error": "In our tests on 74 crystals, 83 quadrupole couplings of various elements lay typically 10% from the measured ones, and within 25% four times in five, though small ones can be far off."}, "notes": ["The gradients are for atoms at rest. Vzz is the tensor's principal value of largest size. A coupling is the size of eQVzz/h, for the isotope's tabulated quadrupole moment Q (Stone, IAEA, INDC(NDS)-0833, 2021). A site's number counts its element's sites in the structure's order."], "caution": "Some of these results are doubtful; see the notes after them.", "structure": {"cell": {"a": 4.245, "c": 10.037}, "sites": [["La", "1a", 0, 0, 0], ["La", "1b", 0.5, 0.5, 0.4869], ["Pd", "2c", 0.5, 0, 0.2402], ["Pd", "2c", 0.5, 0, 0.7538], ["Ge", "1a", 0, 0, 0.6153], ["P", "1a", 0, 0, 0.3779], ["P", "1b", 0.5, 0.5, 0.1085], ["P", "1b", 0.5, 0.5, 0.8819]], "relaxed_in": "r²SCAN", "starting_structure": "a calculated one, made by putting other elements into a structure from the Materials Project or the Crystallography Open Database and relaxing it with the learned potential PET-OMat"}, "values": {"sites": {"La1": {"Vzz_1e21_V_per_m2": -2.84, "asymmetry": 0.0, "Vzz_axis": "along c", "isotope": "139La", "quadrupole_coupling_size_MHz": 14.2, "highest_NQR_line_MHz": 3.03}, "La2": {"Vzz_1e21_V_per_m2": 0.15, "asymmetry": 0.0, "Vzz_axis": "along c", "isotope": "139La", "quadrupole_coupling_size_MHz": 0.739, "highest_NQR_line_MHz": 0.158}, "Pd1": {"Vzz_1e21_V_per_m2": null}, "Pd2": {"Vzz_1e21_V_per_m2": null}, "Ge": {"Vzz_1e21_V_per_m2": 7.05, "asymmetry": 0.0, "isotope": "73Ge", "quadrupole_coupling_size_MHz": 33.4, "highest_NQR_line_MHz": 5.57}, "P1": {"Vzz_1e21_V_per_m2": 4.59, "asymmetry": 0.0}, "P2": {"Vzz_1e21_V_per_m2": 6.16, "asymmetry": 0.0}, "P3": {"Vzz_1e21_V_per_m2": 6.49, "asymmetry": 0.0}}}, "ground_state": {"method": "r²SCAN", "program": "dft", "energy_above_hull_meV_per_atom": 31, "magnetic_order": "none"}, "notes_on_the_results": {"notes": ["In 10²¹ V/m², Vzz comes out as +2.41 (asymmetry 0.65) at Pd1 and −1.04 (asymmetry 0.86) at Pd2. That isn't given as a value, since it's what is left of large parts that cancel, on which our codes have disagreed.", "At La2, a coarser mesh of k-points changes the gradient by 8%.", "At Ge, P1, P2 and P3, a coarser mesh of k-points may change the gradient by up to a quarter, or by 0.04 × 10²¹ V/m² where it is small.", "Where the asymmetry is near 1, Vzz's sign and axis say little."]}, "run_times": {"this_property": ["r²SCAN single point with electric field gradients (10 atoms, 2,250 k-points): 31 s on 16 vCPUs (AMD EPYC).", "r²SCAN single point with electric field gradients (10 atoms, 1,024 k-points): 54 s on 4 vCPUs (AMD EPYC).", "Together these used 12 vCPU-minutes."]}}